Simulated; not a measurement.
{"formula": "EuRhIn2", "space_group": "Cmcm", "property": "plasma frequency and Fermi velocity", "method": {"name": "r²SCAN", "program": "The DFT code and BoltzTraP2 26.3.1", "known_error": "In our tests on 28 metals, its plasma frequencies missed the measured ones by 13% in the median and were mostly too high, most of all in the magnets Fe and FeSn, at 1.7 and 2.6 times the measured."}, "notes": ["BoltzTraP2 interpolated the bands from 200 irreducible k-points. The sums over the Fermi surface are at 300 K, without spin–orbit coupling. The plasma frequency is Drude's, unscreened. All electrons are taken to have one mean free path λ, which isn't calculated. Correlations that make electrons heavier are left out.", "These are the figures of the magnetic order that is given, and can change much with that order.", "The remaining notes are on the crystal's structure and ground state.", "r²SCAN puts Eu's filled 4f levels too high, which narrows the gap of a compound of divalent Eu or closes it, and its volume can be 5% too small. It also binds trivalent Eu too weakly, by about 0.6 eV for each Eu atom beyond its usual error, in our test against measurement.", "r²SCAN can choose the wrong magnetic order in a metal."], "caution": "The crystal's structure or ground state is in some doubt; see the notes after the results.", "values": {"plasma_frequency_eV": 3.61, "rms_fermi_velocity_1e5_m_per_s": 4.07, "resistivity_times_mean_free_path_1e-16_ohm_m2": 17.5, "lowest_plasma_frequency_eV": 2.83, "highest_plasma_frequency_eV": 4.16, "resistivity_times_mean_free_path_along_best_axis_1e-16_ohm_m2": 12.5, "resistivity_times_mean_free_path_along_worst_axis_1e-16_ohm_m2": 26.1, "spin_polarisation_of_current_percent": -29}, "structure": {"cell": {"a": 4.379, "b": 10.414, "c": 8.023}, "sites": [["Eu", "4c", 0, 0.0625, 0.25], ["Rh", "4c", 0, 0.7848, 0.25], ["In", "8f", 0, 0.3494, 0.052]], "relaxed_in": "r²SCAN", "starting_structure": "a calculated one from the Materials Project"}, "ground_state": {"method": "r²SCAN", "program": "dft", "energy_above_hull_meV_per_atom": 0, "magnetic_order": "ferromagnetic"}, "notes_on_the_results": {"notes": ["The plasma frequency is 4.16 eV along a, 3.73 along c and 2.83 along b, with a root mean square of 3.61.", "The resistivity times λ is 12.5 × 10⁻¹⁶ Ω m² along a, 18.7 along c and 26.1 along b, with a harmonic mean of 17.5.", "The mean plasma frequency is 2.15 eV for the majority spin and 2.90 eV for the minority spin, which add in squares. In these sums the two spins have 0.47 and 0.22 states per eV and atom, with root-mean-square velocities of 2.93 and 5.81 × 10⁵ m/s. With one relaxation time, the current's spin polarisation is 29%, in favour of the minority spin.", "The remaining notes are on the crystal's structure and ground state.", "Learned potentials relaxed some other structures of this formula and put them higher, and DFT didn't calculate them, so one may still be lower."]}, "run_times": {"this_property": ["r²SCAN single point with band energies, 3 runs (8 atoms, 576 k-points, spin-polarised): from 18 s (bands at 90 k-points) to 37 s (bands at 320 k-points) on 16 vCPUs (AMD EPYC), summing to 85 s.", "BoltzTraP2, band interpolation and Boltzmann transport, 2 runs (8 atoms): 15 s (24 bands, 200 irreducible k-points) and 16 s (23 bands, 90 irreducible k-points) on 4 vCPUs (AMD EPYC).", "Together these used 25 vCPU-minutes."]}}